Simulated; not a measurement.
{"formula": "SrTiO3", "space_group": "Imma", "property": "point defect", "of": {"defect": "N on O's site", "site": ["O", "8g", 0.25, 0.5115, 0.25]}, "method": {"name": "HSE06 supercell at one k-point, with the atoms held where r²SCAN left them after a search in PBEsol, and corrected for its size", "program": "VASP 6.6.1, with our DFT code for the band gap and the permittivities, and pydefect 0.10.1 for the correction"}, "notes": ["In such a compound of Ti, HSE06's gap may be too wide as well as too narrow, and the levels' depths err with it.", "The remaining notes are on the crystal's structure and ground state.", "The gap in r²SCAN is typically 20 to 30% too narrow, by our tests."], "caution": "Some of these results are doubtful; see the notes after them.", "values": {"host_band_gap_eV": 3.38, "stable_charges": [3, 2, -1], "further_charges_may_be_stable": true, "transition_levels": [{"charges": "+3/+2", "above_valence_band_eV": 1.11, "below_conduction_band_eV": 2.28}, {"charges": "+2/-1", "above_valence_band_eV": 1.6, "below_conduction_band_eV": 1.78}]}, "structure": {"cell": {"a": 5.522, "b": 7.805, "c": 5.53}, "sites": [["Sr", "4e", 0, 0.25, 0.5003], ["Ti", "4a", 0, 0, 0], ["O", "4e", 0, 0.25, 0.0228], ["O", "8g", 0.25, 0.5115, 0.25]], "relaxed_in": "r²SCAN", "starting_structure": "a calculated one from the Open Quantum Materials Database"}, "ground_state": {"method": "r²SCAN", "program": "our DFT code", "energy_above_hull_meV_per_atom": 0, "magnetic_order": "none"}, "notes_on_the_results": {"notes": ["By its imaginary polar vibration the perfect crystal would distort at 0 K, and these numbers are for the undistorted form.", "Charges from +3 to −1 were calculated, in a supercell of 60 atoms whose images lie 9.6 Å apart. There, at one mean-value k-point, away from Γ, VASP relaxed 19 defect structures with PBEsol, and then, with r²SCAN, the best at each charge that the defect held. A relaxation stops, often at its first step in the second functional, once it is predicted to gain under 4 meV more in the first or 8 meV in the second, and that gain is counted. One that runs out of steps may have up to 50 meV left. The size correction (after Kumagai and Oba) uses a static permittivity taken as over 200. In our DFT code's perturbation theory with r²SCAN a polar vibration is imaginary, at 91i cm⁻¹, so the crystal has no static permittivity of its own, and that vibration is taken as real and very soft. Of two sites it is on the one that is lowest at a charge of −1, by 0.04 eV in PBEsol. Its other charges were started only there, and on another site its levels may differ.", "VASP then ran HSE06 on five of the defect's structures and on the perfect cell, with the atoms held. Those are the states that were stable in r²SCAN or might become so, and the hybrid hasn't tested any other charge. The valence-band top is the perfect cell's highest level, moved by r²SCAN's step from its k-point to the true top, and the gap of 3.4 eV is HSE06's by our DFT code.", "As the Fermi level rises through the gap, the defect's charge goes from +3 to +2, then −1. (+3/+2) lies 1.11 eV above the valence-band top and 2.28 eV below the conduction-band bottom. (+2/−1) lies 1.60 eV above the valence-band top and 1.78 eV below the conduction-band bottom. It takes more than one electron at once (negative U), and there the charge +1 lies 0.54 eV higher and 0 lies 0.26 eV higher.", "Counting from the valence-band top, the study from r²SCAN's energies, in the same gap, has (+3/+2) at 1.11 eV; (+2/−1) at 1.50 eV.", "At a charge of −1, it has 2 Ti at 1.87 Å and 2 Sr at 2.72 Å, where O had 2 Ti at 1.96 Å and 2 Sr at 2.70 Å. At a charge of +2, with one unpaired electron and 58% of the atoms' spin on one N, it has 1 O at 1.37 Å, 2 Ti at 2.07 to 2.15 Å and 2 Sr at 2.88 Å, where O had 2 Ti at 1.96 Å and 2 Sr at 2.70 Å, and one O atom has moved 1.3 Å towards the defect's site. At a charge of +3, with two unpaired electrons and 82% of the atoms' spin on one N and one O, it has 1 O at 1.28 Å and 1 Sr at 2.82 Å, where O had 2 Ti at 1.96 Å and 2 Sr at 2.70 Å (of which 1 Sr is now 3.02 Å away and 2 Ti are now 2.20 to 2.23 Å away), and lies 0.3 Å off the site, and one O atom has moved 1.3 Å towards the defect's site.", "At a charge of +3, HSE06 leaves a force of 1.1 eV/Å, net of any in the perfect cell, on an atom, so that state might gain up to some tenths of an eV by relaxing.", "No charge more positive than +3 was calculated, though it may reach one, so a level may be missing. Each charge's spin was chosen at a k-point that splits degenerate levels, and in PBEsol unless another came close there, so a higher one may be the true one. Only the nearest neighbours are listed, so longer bonds may be left out.", "The remaining notes are on the crystal's structure and ground state.", "The crystal's relaxation began in space group Pnma with 20 atoms in the primitive cell, and ended within 0.03 Å of the higher symmetry of space group Imma."], "on_the_method": {"known_error": "Only two deep acceptors' levels were checked, which were 0.06 and 0.13 eV deeper than measured."}}, "run_times": {"this_property": ["Our DFT code, r²SCAN single point, 2 runs (10 atoms): 5 s (4×4×4 k-mesh) and 11 s (300 k-points) on 4 vCPUs (Intel Xeon).", "Our DFT code, HSE06 single point with band energies (10 atoms, 4×4×4 k-mesh, bands at 4 k-points): 26 s on 16 vCPUs (Intel Xeon).", "Our DFT code, r²SCAN single point with band energies (10 atoms, 6×6×6 k-mesh, bands at 4 k-points): 8 s on 4 vCPUs (Intel Xeon).", "Our DFT code, r²SCAN DFPT Γ-point phonons, permittivity and Born charges with their ground state (10 atoms, 5×5×5 k-mesh, further k-points of its own for the field's response): 18 s on 16 vCPUs (AMD EPYC).", "pydefect, finite-size charge corrections, 25 runs: 2 to 3 s each on 4 vCPUs, summing to 63 s.", "Its runs, timed or not, include those on the perfect crystal, and the semilocal search for the defect's structures."]}}